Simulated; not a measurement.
{"formula": "KNi3(CO3)4", "space_group": "R32", "property": "band gap", "method": {"name": "HSE06, without phonons or spin–orbit coupling", "program": "dft", "known_error": "In our tests HSE06 and r²SCAN disagreed on which magnets are half-metals, as on Co₂MnSi and Co₂FeSi, and we have no test of one spin's gap against measurement."}, "notes": ["HSE06 exaggerates a metal's splitting of the spins, and can make a half-metal of one that really has no such gap, or no moments.", "The calculation keeps the crystal's symmetry, so it could miss a gap that needs orbitals or charges to order, or atoms to pair.", "The remaining notes are on the crystal's structure and ground state.", "r²SCAN+U can choose the wrong magnetic order, or give one to a crystal that really has none."], "caution": "The crystal's structure or ground state is in some doubt; see the notes after the results.", "structure": {"cell": {"a": 9.472, "c": 7.97}, "sites": [["K", "3a", 0, 0, 0], ["Ni", "9d", 0.5456, 0, 0], ["C", "3b", 0, 0, 0.5], ["C", "9e", 0.4535, 0, 0.5], ["O", "9e", 0.5918, 0, 0.5], ["O", "9e", 0.8643, 0, 0.5], ["O", "18f", 0.0071, 0.2089, 0.2055]], "relaxed_in": "r²SCAN+U (U = 2.4 eV on Ni)", "starting_structure": "a calculated one from the Alexandria database"}, "values": {"band_gap_eV": 0.0, "gap_of_one_spin_eV": 5.17, "sizes_of_the_largest_moments_within_atomic_spheres_μB": {"Ni": 1.66}}, "ground_state": {"method": "r²SCAN+U", "program": "dft", "energy_above_hull_meV_per_atom": 62, "band_gap_eV": 0.0, "magnetic_order": "ferromagnetic"}, "notes_on_the_results": {"notes": ["It is a half-metal in HSE06: the minority spin has a gap of 5.17 eV, with the Fermi level about 0.7 eV above the gap's lower edge.", "In r²SCAN+U it is a half-metal too.", "The remaining notes are on the crystal's structure and ground state.", "The ground state's Fermi level lies about 0.3 eV below a gap of about 3.2 eV, with 1 hole between them for every 20 atoms. A functional without exact exchange, or a high symmetry, can spread out a carrier that the real crystal traps.", "The crystal comes out as a metal with its U, which suits insulators: a U favours moments, and an order of charges or orbitals that would open a gap can be missed."]}, "run_times": {"this_property": ["HSE06 single point with band energies, 2 runs (20 atoms, 100 k-points, bands at 6 k-points, spin-polarised): 2.4 to 2.5 min each on 16 vCPUs (Intel Xeon).", "PBEsol+U single point, 2 runs (20 atoms, 3×3×3 k-mesh, spin-polarised): 10 to 11 s each on 4 vCPUs (Intel Xeon).", "PBEsol+U search for the lowest filling of the orbitals (20 atoms, 3×3×3 k-mesh, spin-polarised, light settings): 16 s on 4 vCPUs (Intel Xeon).", "Together these used 80 vCPU-minutes."]}}